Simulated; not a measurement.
{"formula": "Dy2O3", "space_group": "Ia-3", "property": "point defect", "of": {"defect": "interstitial H"}, "method": {"name": "HSE06 supercell at one k-point, with the atoms relaxed from where r²SCAN left them after a search in PBEsol, and corrected for its size, with r²SCAN's changes of energy in a larger supercell of 160 atoms", "program": "VASP 6.6.1, with our DFT code for the band gap and the permittivities, and pydefect 0.10.1 for the correction", "known_error": "Hydrogen's levels were 0.09 eV from measured ones on average in eight semiconductors, though in wide gaps it came out deep where a shallow state is also seen; those tests had no larger supercell and no relaxation in the hybrid."}, "notes": ["Only its likeliest places were calculated, so a lower one may have been missed. Only the nearest neighbours are listed, so longer bonds may be left out.", "The remaining notes are on the crystal's structure and ground state.", "Dy is calculated as trivalent, with its 4f electrons held in the core, so their moment and levels are left out. Its PAW file is pslibrary's, regenerated with an added f projector that was set by agreement with VASP.", "The gap in r²SCAN is usually too narrow, but the 4f levels that are left out, above all Pr's and Tb's, can really lie inside a wide gap, and make the real one narrower still."], "caution": "Some of these results are doubtful; see the notes after them.", "values": {"host_band_gap_eV": 5.48, "stable_charges": [1, -1], "transition_levels": [{"charges": "+1/-1", "above_valence_band_eV": 3.43, "below_conduction_band_eV": 2.05}]}, "structure": {"cell": {"a": 10.598}, "sites": [["Dy", "8a", 0, 0, 0], ["Dy", "24d", 0.2825, 0, 0.25], ["O", "48e", 0.0986, 0.141, 0.6295]], "relaxed_in": "r²SCAN", "starting_structure": "a calculated one from the Materials Project"}, "ground_state": {"method": "r²SCAN", "program": "our DFT code", "energy_above_hull_meV_per_atom": 0, "magnetic_order_without_4f_moments": "none"}, "notes_on_the_results": {"notes": ["Charges from +1 to −1 were calculated, in a supercell of 80 atoms whose images lie 10.6 Å apart. There, at one mean-value k-point, away from Γ, VASP relaxed 13 defect structures with PBEsol, and then, with r²SCAN, the best at each charge that the defect held. A relaxation stops, often at its first step in the second functional, once it is predicted to gain under 4 meV more in the first or 8 meV in the second, and that gain is counted. One that runs out of steps may have up to 50 meV left. The size correction (after Kumagai and Oba) uses a static permittivity of 12.8.", "VASP then relaxed the perfect cell and four of the defect's structures in HSE06, on the same lattice. The perfect cell's atoms moved by up to 0.01 Å, which gained 0.01 eV, and the defect's structures were given the same moves beforehand. The valence-band top is the perfect cell's highest level, moved by r²SCAN's step from its k-point to the true top, and the gap of 5.5 eV is HSE06's by our DFT code. The 4f electrons of Dy are held in the core, so any band edge, level or trapping that they would bring is left out.", "With r²SCAN, VASP also relaxed the states that are stable or nearly so in a larger supercell, of 160 atoms whose images lie 15.0 Å apart, and corrected them likewise. That changed their energies by +0.01 eV at +1, 0.00 eV at 0 and −0.04 eV at −1. HSE06 wasn't run in that cell, and its energies at those charges are given the same changes.", "As the Fermi level rises through the gap, the defect's charge goes from +1 to −1. (+1/−1) lies 3.43 eV above the valence-band top and 2.05 eV below the conduction-band bottom. It takes more than one electron at once (negative U), and there the charge 0 lies 1.62 eV higher.", "Counting from the valence-band top, the study from r²SCAN's energies, in the same gap, has (+1/−1) at 3.32 eV.", "At a charge of +1, it has 1 O at 0.99 Å. At a charge of −1, it has 4 Dy at 2.30 Å and 6 O at 2.52 to 2.60 Å.", "The defect's own relaxation in HSE06 gained 0.02 eV at +1, 0.01 eV at 0 and 0.00 eV at −1.", "From H₂ gas at 1000 K and 1 bar, whatever else that would form, H⁺ costs −2.07 eV with the Fermi level at the valence-band top.", "HSE06 often makes so wide a gap too narrow, by a few tenths of an eV or, in the widest, by over 2 eV, so levels may lie further from one edge or both than is given, and one just inside the true gap may be missed.", "The remaining notes are on the crystal's structure and ground state.", "Only estimates put some other structures of this formula higher, so one may still be lower. They rest partly on a stored DFT result in VASP's r²SCAN+rVV10, shifted by a fit to the scale of our DFT code's r²SCAN, and partly on a structure that a learned potential relaxed, and DFT didn't."]}, "run_times": {"this_property": ["Our DFT code, r²SCAN single point (40 atoms, 3×3×3 k-mesh): 10 s on 4 vCPUs (AMD EPYC).", "Our DFT code, HSE06 single point with band energies (40 atoms, 2×2×2 k-mesh, bands at 2 k-points): 2.6 min on 16 vCPUs (AMD EPYC).", "Our DFT code, r²SCAN single point with band energies (40 atoms, 32 k-points, bands at 4 k-points): 18 s on 4 vCPUs (AMD EPYC).", "Our DFT code, r²SCAN DFPT Γ-point phonons, permittivity and Born charges with their ground state (40 atoms, 3×3×3 k-mesh): 9.3 min on 16 vCPUs (AMD EPYC).", "pydefect, finite-size charge corrections, 24 runs: 2 to 4 s each on 4 vCPUs (AMD EPYC), summing to 57 s.", "Its runs, timed or not, include those on the perfect crystal, and the semilocal search for the defect's structures."]}}